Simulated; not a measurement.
{"formula": "Cd2Si2AsP3", "space_group": "C2", "property": "point defect", "of": {"defect": "C on P's site", "site": ["P", "2b", 0, 0.2861, 0.5]}, "method": {"name": "DD-RSH-CAM supercell at one k-point, with the atoms held where r²SCAN left them after a search in PBEsol, and corrected for its size", "program": "VASP 6.6.1, with our DFT code for the band gap and the permittivities, and pydefect 0.10.1 for the correction", "known_error": "Four deep acceptors' levels were 0.4 to 1.2 eV deeper than measured."}, "notes": ["Charges from +1 to −1 were calculated, in a supercell of 48 atoms whose images lie 10.5 Å apart. There, at one mean-value k-point, away from Γ, VASP relaxed eleven defect structures with PBEsol, and then, with r²SCAN, the best at each charge that the defect held. A relaxation stops, often at its first step in the second functional, once it is predicted to gain under 4 meV more in the first or 8 meV in the second, and that gain is counted. One that runs out of steps may have up to 50 meV left. The size correction (after Kumagai and Oba) uses a static permittivity of 12.1 to 12.8 by axis. Of two sites it is on the one that is lowest at a charge of −1, by 0.14 eV in PBEsol. Its other charges were started only there, and on another site its levels may differ.", "Only the nearest neighbours are listed, so longer bonds may be left out.", "The remaining notes are on the crystal's structure and ground state.", "The gap in r²SCAN is typically 20 to 30% too narrow, by our tests."], "caution": "Some of these results are doubtful; see the notes after them.", "structure": {"cell": {"a": 12.007, "b": 5.73, "c": 5.77, "beta": 118.15}, "sites": [["Cd", "4c", 0.1289, 0, 0.8713], ["Si", "4c", 0.1271, 0.4871, 0.3822], ["As", "2a", 0, 0.7016, 0], ["P", "2b", 0, 0.2861, 0.5], ["P", "4c", 0.2497, 0.2394, 0.2969]], "relaxed_in": "r²SCAN", "starting_structure": "a calculated one from the Open Quantum Materials Database"}, "values": {"host_band_gap_eV": 1.93, "stable_charges": [0, -1], "transition_levels": [{"charges": "0/-1", "above_valence_band_eV": null, "below_conduction_band_eV": null}]}, "ground_state": {"method": "r²SCAN", "program": "our DFT code", "energy_above_hull_meV_per_atom": 3, "magnetic_order": "none"}, "notes_on_the_results": {"notes": ["VASP then ran DD-RSH-CAM on two of the defect's structures and on the perfect cell, with the atoms held. Those are the states that were stable in r²SCAN or might become so, and the hybrid hasn't tested any other charge. The valence-band top is the perfect cell's highest level, moved by r²SCAN's step from its k-point to the true top, and the gap of 1.9 eV is DD-RSH-CAM's by our DFT code. DD-RSH-CAM's share of exact exchange falls from 100% at short range to 10% at long range, which is the inverse of the crystal's electronic permittivity, and is half way between at 0.4 Å.", "A carrier is widely spread in the hybrid. In so small a cell its exchange with itself and the size correction then make its level too deep, so that isn't settled. In our tests such acceptors came out 0.15 to 0.35 eV deeper than measured.", "As the Fermi level rises through the gap, the defect's charge goes from 0 to −1. (0/−1) isn't settled, and came out 0.17 eV above the valence-band top and 1.77 eV below the conduction-band bottom. No positive state was found to be stable in the gap.", "Counting from the valence-band top, the study from r²SCAN's energies, in HSE06's gap of 1.9 eV, has (0/−1) shallow, about 0.028 eV from the valence-band top by a hydrogen-like model.", "At a charge of −1, it has 2 Si at 1.84 Å and 2 Cd at 2.30 Å, where P had 2 Si at 2.26 Å and 2 Cd at 2.56 Å. At a charge of 0, with one unpaired electron and 55% of the atoms' spin on two As and six P, it has 2 Si at 1.83 Å and 2 Cd at 2.30 Å, where P had 2 Si at 2.26 Å and 2 Cd at 2.56 Å.", "At a charge of 0 a carrier has a wide orbital, which in so small a cell gains up to 0.18 eV too much by exchange with itself, so it may be bound that much less."]}, "run_times": {"this_property": ["Our DFT code, r²SCAN DFPT permittivity and Born charges with their ground state (8 atoms, 96 k-points, further k-points of its own for the field's response): 41 s on 16 vCPUs (AMD EPYC).", "Our DFT code, RPA@r²SCAN dielectric matrix at one q-point with its ground state (8 atoms, 4 k-points, 730 empty bands, 150 eV screening cutoff): 14 s on 16 vCPUs (AMD EPYC).", "Our DFT code, DD-RSH-CAM single point (8 atoms, 60 k-points): 2.6 min on 16 vCPUs (AMD EPYC).", "Our DFT code, DD-RSH-CAM's screened stand-in single point with band energies (8 atoms, 60 k-points, bands at 5 k-points): 87 s on 16 vCPUs (AMD EPYC).", "Our DFT code, r²SCAN single point (8 atoms, 60 k-points): 8 s on 4 vCPUs (AMD EPYC).", "Our DFT code, HSE06 single point with band energies (8 atoms, 60 k-points, bands at 5 k-points): 96 s on 16 vCPUs (AMD EPYC).", "Our DFT code, r²SCAN single point with band energies (8 atoms, 5×5×5 k-mesh, bands at 4 k-points): 11 s on 4 vCPUs (AMD EPYC).", "Our DFT code, r²SCAN DFPT Γ-point phonons, permittivity and Born charges with their ground state (8 atoms, 96 k-points, further k-points of its own for the field's response): 45 s on 16 vCPUs (AMD EPYC).", "pydefect, finite-size charge corrections, 11 runs: 2 to 3 s each on 4 vCPUs, summing to 24 s.", "Its runs, timed or not, include those on the perfect crystal, and the semilocal search for the defect's structures."]}}